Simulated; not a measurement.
{"formula": "GdSi", "space_group": "Pnma", "property": "relaxed structure and ground state", "method": {"name": "rev-vdW-DF2", "program": "VASP 6.6.1", "in_general": "The crystal is relaxed with density functional theory in VASP, a plane-wave PAW code, using rev-vdW-DF2, a nonlocal van der Waals functional, with spin. DFT starts from a learned potential's guess (PET-MAD or PET-OMat) where that lies near the starting structure, and from the starting structure too where the guess goes far. A few collinear magnetic orders are tried wherever a moment survives, and the relaxation keeps the starting symmetry unless such an order lowers it. All this is at 0 K, for perfectly ordered crystals, without zero-point energy, spin–orbit coupling or a Hubbard U. VASP gives the energies, forces and stresses, and our own optimiser moves the atoms and the cell, with the stress corrected for the finite cutoff."}, "values": {"volume_Å3_per_atom": 22.08, "density_g_per_cm3": 6.97, "formation_energy_eV_per_atom": -0.82, "band_gap_eV": 0.0, "magnetic_order": "antiferromagnetic", "net_spin_moment_μB_per_formula_unit": 0.0, "largest_atomic_spin_moment_μB": 7.03}, "structure": {"cell": {"a": 7.992, "b": 3.851, "c": 5.74}, "sites": [["Gd", "4c", 0.1789, 0.25, 0.1139], ["Si", "4c", 0.0376, 0.25, 0.6276]], "relaxed_in": "rev-vdW-DF2", "starting_structure": "a measured one from the Crystallography Open Database", "before_relaxation": {"space_group": "Pnma", "cell": {"a": 7.973, "b": 3.858, "c": 5.753}, "sites": [["Gd", "4c", 0.1791, 0.25, 0.1143], ["Si", "4c", 0.0371, 0.25, 0.6269]]}}, "measured": ["Measured at an unlisted temperature: a = 7.973 Å, b = 3.858 Å and c = 5.753 Å (Nagaki and Simon, Acta Crystallographica C, 1990; COD 9007791). The relaxed volume is 0.2% smaller. In the measured cell, the relaxed fractional coordinates put every atom within 0.01 Å of its measured place."], "notes_on_the_results": {"notes": ["Relaxed GdSi: space group Pnma, 8 atoms in the primitive cell, 22.08 Å³ per atom, 6.97 g/cm³", "Neighbours: Gd has 7 Si at 2.97 to 3.18 Å and 6 Gd (4 at 3.64 and 2 at 3.69 Å). Si has 2 Si at 2.49 Å (101° apart) and 7 Gd at 2.97 to 3.18 Å.", "Formation energy: −0.820 eV per atom, from hcp Gd (space group P6_3/mmc, antiferromagnetic in rev-vdW-DF2, unlike the real metal) and Si (space group Fd-3m).", "Magnetism: antiferromagnetic, with no net moment. Spins are opposed in half of the Gd–Gd pairs at 3.64 Å and in half at 3.69 Å. The moments within atomic spheres, whose radii are about 0.4 of each atom's shortest bond and so grow with it, are Gd ±7.03 μB.", "This is the lowest state found from 13 collinear starts. On the structure relaxed from parallel spins, rougher runs with fewer k-points give the states these energies in meV per Gd, by the share of Gd–Gd pairs that are opposed: this order (half at 3.64 Å, half at 3.69 Å, all at 4.28 Å, none at 5.73 Å and 1/3 at 5.77 Å), −7.1; half at 3.64 Å, half at 3.69 Å, none at 4.28 Å, none at 5.73 Å and 2/3 at 5.77 Å, −4.5; half at 3.64 Å, half at 3.69 Å, half at 4.28 Å, none at 5.73 Å and half at 5.77 Å, −3.3; half at 3.64 Å, half at 3.69 Å, all at 4.28 Å, all at 5.73 Å and none at 5.77 Å, −3.0; parallel, 0; all at 3.64 Å, none at 3.69 Å, all at 4.28 Å, none at 5.73 Å and all at 5.77 Å, +6.3. With each relaxed and with the full k-points, this state lies 7.7 meV per Gd below parallel spins. The list leaves out further states, from −1.7 up.", "Band gap (rev-vdW-DF2): none, so it is a metal. The density of states at the Fermi level, averaged over about 0.1 eV, is 0.47 per eV per atom."]}, "run_times": {"this_calculation": ["VASP, rev-vdW-DF2 single point, 11 runs (8 atoms, spin-polarised): from 34 s (36 k-points, light settings) to 3.6 min (256 k-points) on 16 vCPUs, summing to 22 min.", "VASP, rev-vdW-DF2 single point, 10 runs (16 atoms, spin-polarised): from 3.0 min (72 k-points, light settings) to 15 min (64 k-points, light settings) on 32 vCPUs, summing to 62 min.", "The learned potential PET-OMat, finite-difference Hessian to precondition DFT's relaxation, 2 runs: 8 s (8 atoms) and 10 s (16 atoms) on 4 vCPUs (Intel Xeon).", "VASP, rev-vdW-DF2 relaxation (8 atoms, 108 k-points, spin-polarised, 4 steps): 6.3 min on 16 vCPUs (AMD EPYC).", "VASP, rev-vdW-DF2 relaxation (16 atoms, 128 k-points, spin-polarised, 4 steps): 20 min on 32 vCPUs (AMD EPYC).", "VASP, rev-vdW-DF2 single point with band energies (16 atoms, 128 k-points, bands at 127 k-points, spin-polarised): 15 min on 32 vCPUs (Intel Xeon).", "Together these used 59 vCPU-hours."]}}